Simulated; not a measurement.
{"formula": "Rh3PtGa4", "space_group": "I4/mmm", "property": "plasma frequency and Fermi velocity", "method": {"name": "r²SCAN", "program": "The DFT code and BoltzTraP2 26.3.1", "known_error": "In our tests on 28 metals, its plasma frequencies missed the measured ones by 13% in the median and were mostly too high, most of all in the magnets Fe and FeSn, at 1.7 and 2.6 times the measured."}, "notes": ["BoltzTraP2 interpolated the bands from 1183 irreducible k-points. The sums over the Fermi surface are at 300 K, without spin–orbit coupling. The plasma frequency is Drude's, unscreened. All electrons are taken to have one mean free path λ, which isn't calculated. Correlations that make electrons heavier are left out."], "caution": "The crystal's structure or ground state is in some doubt; see the notes after the results.", "values": {"plasma_frequency_eV": 5.29, "rms_fermi_velocity_1e5_m_per_s": 5.16, "resistivity_times_mean_free_path_1e-16_ohm_m2": 10.4, "lowest_plasma_frequency_eV": 4.53, "highest_plasma_frequency_eV": 5.64, "resistivity_times_mean_free_path_along_best_axis_1e-16_ohm_m2": 8.59, "resistivity_times_mean_free_path_along_worst_axis_1e-16_ohm_m2": 18.1}, "structure": {"cell": {"a": 4.345, "c": 11.758}, "sites": [["Rh", "2a", 0, 0, 0], ["Rh", "4e", 0, 0, 0.2489], ["Pt", "2b", 0, 0, 0.5], ["Ga", "8g", 0, 0.5, 0.1269]], "relaxed_in": "r²SCAN", "starting_structure": "a calculated one from the Alexandria database"}, "ground_state": {"method": "r²SCAN", "program": "dft", "energy_above_hull_meV_per_atom": 75, "magnetic_order": "none"}, "notes_on_the_results": {"notes": ["The plasma frequency is 5.64 eV in the ab plane and 4.53 along c, with a root mean square of 5.29. On their own k-mesh, these sums have 0.56 states per eV and atom at the Fermi level.", "The resistivity times λ is 8.59 × 10⁻¹⁶ Ω m² in the ab plane and 18.1 along c, with a harmonic mean of 10.4.", "The remaining notes are on the crystal's structure and ground state.", "Started from a learned potential's guess instead, DFT relaxes the crystal into another form, with space group I4/mmm and 13.90 Å³ per atom, which is 28 meV per atom lower, and which the energy above the hull doesn't count."]}, "run_times": {"this_property": ["r²SCAN single point with band energies, 2 runs (8 atoms, 400 k-points): 12 s (bands at 87 k-points) and 16 s (bands at 180 k-points) on 4 vCPUs (Intel Xeon).", "r²SCAN single point with band energies, 5 runs (8 atoms, 400 k-points): from 12 s (bands at 320 k-points) to 17 s (bands at 1,183 k-points) on 16 vCPUs (AMD EPYC), summing to 69 s.", "BoltzTraP2, band interpolation and Boltzmann transport, 4 runs (8 atoms, 6 bands): from 9 s (87 irreducible k-points) to 18 s (1,183 irreducible k-points) on 4 vCPUs (AMD EPYC), summing to 50 s.", "Together these used 24 vCPU-minutes."]}}